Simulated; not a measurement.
{"formula": "BaCa2Pt7B2", "space_group": "R-3m", "property": "optical response and colour of a metal", "method": {"name": "r²SCAN", "program": "dft", "known_error": "In our tests on 21 metals, its reflectance near 633 nm missed the measured one by 4 percentage points in the median, but by 19 to 28 in copper, TiN and AuAl₂, and in an earlier test by 38 in VN."}, "notes": ["The spectrum is that of independent particles, without local fields or spin–orbit coupling. The free electrons' damping isn't calculated, but taken as 0.1 eV. The transitions between bands are smeared by 0.1 eV, and their lifetimes, which would smooth peaks and dips, are left out.", "A reflectance is a flat surface's at normal incidence, and the colour is that of its mirror reflection in daylight. They and ε are means over polarisations. The film is free-standing and has that mean ε, and the sunlight is AM1.5G. The sphere is far smaller than the wavelength, and a value for a range is a mean over photon energy.", "The lowest plasmon is taken as the first energy at which ε₁ rises through zero with an ε₂ under 2, or under 5 if that zero is sharp. The strongest peak of energy loss can lie far higher. Over 8 eV ε₁ often grazes zero, so the plasmon can be many eV wide, and another zero could have counted. Its energy hasn't been tested against measurement."], "structure": {"cell": {"a": 5.604, "c": 22.762}, "sites": [["Ba", "3a", 0, 0, 0], ["Ca", "6c", 0, 0, 0.1468], ["Pt", "3b", 0, 0, 0.5], ["Pt", "18h", 0.1653, 0.8347, 0.4], ["B", "6c", 0, 0, 0.3306]], "relaxed_in": "r²SCAN", "starting_structure": "a calculated one from the Open Quantum Materials Database"}, "values": {"unscreened_plasma_energy_of_free_electrons_eV": 3.14, "least_unscreened_plasma_energy_over_polarisations_eV": 2.73, "polarisation_of_plasmon_and_onset": "along c", "lowest_plasmon_eV": 16.57, "interband_onset_eV": null, "reflectance_percent": {"450 nm": 49, "550 nm": 55, "633 nm": 60, "650 nm": 61}, "permittivity_at_633_nm": {"ε1": -6.4, "ε2": 16}, "interband_ε2": {"0.5 eV": 47, "0.75 eV": 43, "1 eV": 52, "1.25 eV": 45, "1.5 eV": 32, "2 eV": 16, "3 eV": 9.7, "5 eV": 6.3}, "plasmonic_quality_−ε1/ε2_at_633_nm": 0.39, "colour_CIELAB": {"L*": 79, "a*": 1, "b*": 7, "C*": 7}, "sunlight_absorbed_by_an_opaque_piece_percent": 40, "daylight_through_a_10_nm_film_percent": 29, "width_of_hyperbolic_range_eV": 0.0, "absorption_of_a_small_sphere_in_water_um2_per_um3": {"400 to 700 nm": 21, "700 to 1350 nm": 3.9}, "mean_interband_ε2_from_800_to_2500_nm": 44}, "ground_state": {"method": "r²SCAN", "program": "dft", "energy_above_hull_meV_per_atom": 72, "magnetic_order": "none"}, "notes_on_the_results": {"notes": ["The free electrons' plasma energy is 3.14 eV (2.7 across c and 3.8 along c). The plasmon is given for light polarised along c, where the crystal conducts best. That polarisation's ε₁ first rises through zero at 0.68 eV, but with an ε₂ of 60 that is too damped to count as a plasmon. The lowest zero that is sharp, or has little loss, is the plasmon at 16.57 eV.", "Up to 8 eV, the mean ε₂ of the transitions between bands has a local peak of 54 at 1.1 eV. For light polarised along c, the ε₂ of the transitions between bands is already over 1 at 0.3 eV, the lowest energy that is looked at, so no onset is given. A clear window, in which it stays under 1 just above the plasmon, is looked for only where the plasmon lies under 5 eV.", "At 633 nm, by axis, ε is −3.0 + 18i across c and −13 + 14i along c. Depending on the polarisation, it reflects 55% across c and 71% along c, a contrast of 16 points.", "The absorption of a small sphere of it in water has no strong, clear peak between 0.5 and 5 eV, but rises to 59 μm² per μm³ by 5 eV. The sphere's plasmon needs ε₁ near −3.5 and a small ε₂.", "From 3.73 eV to 4.70 eV, ε₁ is negative for one polarisation and positive for another, and that is the widest of several such stretches. But to count as hyperbolic it has to be larger in size than ε₂ in both, and no such range is 0.05 eV wide. Within that stretch it comes nearest at 4.40 eV, where ε is 1.7 + 7.4i across c and −1.3 + 5.8i along c."]}, "run_times": {"this_property": ["r²SCAN single point with independent-particle optics (12 atoms, 320 k-points, 194 bands, k·p interpolation between the k-points): 3.2 min on 4 vCPUs (Intel Xeon)."]}}